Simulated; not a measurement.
{"formula": "C17H16N2O5", "space_group": "Cc", "property": "orbital make-up of the electronic states", "method": {"name": "r²SCAN+rVV10, with Löwdin's projections of the states", "program": "our DFT code", "known_error": "In our tests on 61 crystals, our DFT code and VASP agreed within 0.05 eV on a centre and 1 point on a share nine times in ten, but another choice of orbitals often changes a share by 10 to 60% of itself, and typically moves a centre by 0.1 eV, or by 0.3 for an early metal's d and 0.7 for a metal's p."}, "notes": ["Our DFT code projects the states on free atoms' orbitals, made orthogonal by Löwdin's method, and our own script averages over energy, so counts and shares are approximate.", "A shell's centre is the mean energy of the middle 80% of its filled states, over all its element's atoms, and its marks are the means around their 10% and 90% points. Its count includes its share of the bonds, so a formally empty shell has one too.", "Energies are from the valence-band top, and states are counted down to −12 eV. A shell may have gaps between its marks, so its centre is a mean and needn't be a level. Weight in a distant band can pull a mark far out, and the centre too.", "The shares of the highest filled and the lowest empty state are means over any states that are degenerate with them. Those within 0.3 eV can differ, since a flatter band nearby can outweigh that state.", "The rest of the states lies in shells that aren't named, such as most elements' outer s, or in no orbital, as between the atoms."], "caution": "Some of these results are doubtful; see the notes after them.", "structure": {"cell": {"a": 17.337, "b": 11.55, "c": 7.499, "beta": 94.56}, "sites": [["C", "4a", 0, 0.0112, 0], ["C", "4a", 0.0005, 0.1169, 0.4758], ["C", "4a", 0.104, 0.3543, 0.1902], ["C", "4a", 0.1104, 0.472, 0.2267], ["C", "4a", 0.1664, 0.2837, 0.2417], ["C", "4a", 0.1764, 0.5206, 0.314], ["C", "4a", 0.1906, 0.1318, 0.8309], ["C", "4a", 0.2226, 0.1996, 0.7035], ["C", "4a", 0.234, 0.3306, 0.3262], ["C", "4a", 0.2384, 0.4492, 0.3624], ["C", "4a", 0.2376, 0.067, 0.9523], ["C", "4a", 0.302, 0.2535, 0.3783], ["C", "4a", 0.3031, 0.2048, 0.6969], ["C", "4a", 0.3174, 0.0718, 0.9447], ["C", "4a", 0.3507, 0.1407, 0.8193], ["C", "4a", 0.3726, 0.277, 0.2708], ["C", "4a", 0.4352, 0.3143, 0.4115], ["H", "4a", 0.0371, 0.1353, 0.3671], ["H", "4a", 0.026, 0.1591, 0.596], ["H", "4a", 0.0511, 0.3197, 0.1247], ["H", "4a", 0.1284, 0.1294, 0.8359], ["H", "4a", 0.1623, 0.1914, 0.2162], ["H", "4a", 0.1787, 0.3874, 0.8409], ["H", "4a", 0.185, 0.2492, 0.6098], ["H", "4a", 0.2122, 0.0137, 0.0512], ["H", "4a", 0.2908, 0.4846, 0.4296], ["H", "4a", 0.2843, 0.1628, 0.3636], ["H", "4a", 0.3611, 0.3432, 0.1688], ["H", "4a", 0.355, 0.0214, 0.0373], ["H", "4a", 0.3907, 0.1982, 0.2065], ["H", "4a", 0.4129, 0.143, 0.8153], ["H", "4a", 0.4432, 0.3487, 0.9368], ["H", "4a", 0.493, 0.2835, 0.3909], ["O", "4a", 0.051, 0.067, 0.079], ["O", "4a", 0.0499, 0.3503, 0.7161], ["O", "4a", 0.4155, 0.2667, 0.5715], ["O", "4a", 0.4361, 0.4397, 0.4156], ["O", "4a", 0.4938, 0.0083, 0.0669], ["N", "4a", 0.0468, 0.4519, 0.6665], ["N", "4a", 0.3319, 0.2774, 0.5667]], "relaxed_in": "r²SCAN+rVV10", "starting_structure": "a measured one from the Crystallography Open Database"}, "values": {"filled_shells": {"C 2p": {"electrons_per_atom": 2.8, "centre_eV": -5.44, "lower_mark_eV": -9.9, "upper_mark_eV": -1.8}, "H 1s": {"electrons_per_atom": 0.7, "centre_eV": -6.12, "lower_mark_eV": -10.4, "upper_mark_eV": -3.5}, "O 2p": {"electrons_per_atom": 4.4, "centre_eV": -4.67, "lower_mark_eV": -9.3, "upper_mark_eV": -1.9}, "N 2p": {"electrons_per_atom": 2.5, "centre_eV": -6.76, "lower_mark_eV": -10.3, "upper_mark_eV": -0.6}}, "shares_within_0.3_eV_of_the_valence_band_top_percent": {"C 2p": 43, "N 2p": 34, "O 2p": 15, "H 1s": 3, "the rest": 6}, "shares_within_0.3_eV_of_the_conduction_band_bottom_percent": {"O 2p": 41, "C 2p": 29, "N 2p": 26, "the rest": 3}, "shares_of_the_highest_filled_state_percent": {"C 2p": 46, "N 2p": 33, "O 2p": 13, "H 1s": 2, "the rest": 5}, "shares_of_the_lowest_empty_state_percent": {"O 2p": 41, "C 2p": 30, "N 2p": 25, "H 1s": 1, "the rest": 3}}, "ground_state": {"method": "r²SCAN+rVV10", "program": "our DFT code", "energy_above_hull_meV_per_atom": 329, "magnetic_order": "none"}, "notes_on_the_results": {"notes": ["What a shell has below the lowest energy that is counted, as in the 2s bands of N, O and F, is left out, so its count can be short. That limit may run through a band here, so the marks and centres of H 1s and N 2p may depend on it.", "The remaining notes are on the crystal's structure and ground state.", "Its volume ends 6% smaller than in the measured structure from which it began. The calculation leaves out thermal and zero-point expansion.", "In our tests on crystals of molecules, so narrow a gap in r²SCAN+rVV10 was typically 25 to 40% narrower than HSE06's, which may itself be too narrow."]}, "run_times": {"this_property": ["Our DFT code, r²SCAN+rVV10 single point with density of states (80 atoms, 36 k-points, 288-point k-mesh for the density of states): 8.1 min on 16 vCPUs (Intel Xeon)."]}}